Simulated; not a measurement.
{"pair": "Li–Na", "atomic_numbers": [3, 11], "series": ["Short-range repulsion between Li and another atom", "Short-range repulsion between Na and another atom"], "about": "The energy of two neutral atoms as they're pushed together, over that of the separate atoms in the same method. It sets how an ion scatters and slows in plasma etching, sputtering and implantation. Each value is that of the lowest electronic state found with the nuclei at rest. A real collision can be too fast to stay in that state, and can eject electrons, and in a solid the neighbours change the last few eV.", "method": "All-electron calculations in PySCF, spin-unrestricted, with scalar relativity (spin-free X2C), Gaussian nuclei, density fitting and no spin–orbit coupling. The basis is Dyall's uncontracted all-electron triple-zeta one, to which we added even-tempered diffuse functions, and d and f functions in its gaps. It has no counterpoise correction. Of the functionals, r²SCAN is the main one, and only ωB97M-V has a term for dispersion.", "search": "At each distance r²SCAN searched the spins and the numbers of filled σ, π, δ and φ orbitals, in the like double-zeta basis, with real orbitals and the symmetry C2v. It moved one electron at a time, tried the neighbouring distances' configurations and orbitals, and tried opposite spins on the two atoms. The other methods ranked up to twelve of its configurations within 2 eV of its lowest, in that basis. Its own lowest few and each of theirs were then run in the triple-zeta basis, where each method gives its lowest. They all start from r²SCAN's orbitals, so they can miss a state that it puts higher or lacks, as where Hartree–Fock would part the two spins further, or slide into another of the same symmetry. No solution's stability was tested, so one may be a saddle point, and too high. For each free atom, up to eight within 2 eV were run in every method. A d-block atom was also run from every high-spin filling of its s and d orbitals, and of their hybrids. Under about 100 eV, Hartree–Fock then made a like search of its own for the pair, and gives the lower of its two results. MP2 and CCSD(T) weren't run on that search's states.", "correlated_methods": "CCSD(T) is unrestricted MP2 in the triple-zeta basis, plus the difference between CCSD(T) and MP2 in the double-zeta one, without its highest empty orbitals. For the pair it's the lowest over the configurations that are lowest in r²SCAN, ωB97M-V or MP2. A run with an amplitude over 0.6 has broken down, and isn't counted, for the pair or for an atom. CCSD(T) also needs the same Hartree–Fock determinant in both bases. So under 100 eV it isn't given where a jump in the difference between their MP2 correlation energies suggests otherwise, as at about 0.2% of points. MP2 and CCSD(T) correlate all 14 electrons.", "formulas": "ZBL, Kr–C and Molière aren't calculations of this pair. They're the general screened Coulomb formulas that simulators of sputtering and implantation use, with the last two on Firsov's screening length, as in SDTrimSP's manual (Mutzke et al., report IPP 2019-02).", "numerical_checks": "A sample of 89 pairs was searched again, about twice as widely. Atoms with open d shells are the hardest to search, and there is one such atom in 39 of those pairs, and two in 14. Of the sample's 1845 distances, the second search was over 0.05 eV lower at 5 (at worst by 0.08 eV, for Mg–La at 2.2 Å, or 4% of its energy of 2.11 eV), and the first at 4 (at worst by 0.12 eV, for Br–Zr at 2 Å, or 7.1% of its energy of -1.67 eV). At 24 test geometries of 12 pairs, a much finer grid, exact integrals on the same density, and dropping fewer nearly dependent functions each moved r²SCAN's repulsion by at most 0.004 eV, and at most 0.7%.", "lab_check": "This sort of pair hasn't been checked against measurements, which we have only for pairs of noble gases. Pairs of noble gases missed our check against 26 curves of 14 pairs, which were fitted to the scattering of fast beams between 1954 and 1974, and mostly come from one review (Leonas, Sov. Phys. Usp. 15, 266 (1973)). At the middles of those curves, from 0.4 to 78 eV, r²SCAN's closest approach is off by a mean 5.4% (the mark was 5%, the signed mean is +3.7% and the worst 13%), CCSD(T)'s by 5.4% and the ZBL formula's by 9.7%. In its changes between pairs, of a mean 0.61 Å, r²SCAN is off by 21% (the mark was a third), with the right sign in 219 of the 222 over 0.1 Å.", "free_atoms_in_r²SCAN": {"Li": {"spin": 1, "highest_filled_level_eV": -3.26}, "Na": {"spin": 1, "highest_filled_level_eV": -3.11}}, "energies_eV": [{"distance_Å": 0.05, "r²SCAN": 6909.6, "LDA": 6910.4, "PBE0": 6910.1, "ωB97M-V": 6910.2, "Hartree–Fock": 6911.4, "MP2": 6910.2, "CCSD(T)": 6909.8, "ZBL": 6779.7, "Kr–C": 7093.9, "Molière": 6757.3}, {"distance_Å": 0.07, "r²SCAN": 4444.6, "LDA": 4444.1, "PBE0": 4445.1, "ωB97M-V": 4445.4, "Hartree–Fock": 4446.7, "MP2": 4445.6, "CCSD(T)": 4445.1, "ZBL": 4312.3, "Kr–C": 4557.1, "Molière": 4333.6}, {"distance_Å": 0.1, "r²SCAN": 2684.4, "LDA": 2682.8, "PBE0": 2684.7, "ωB97M-V": 2685.1, "Hartree–Fock": 2686.7, "MP2": 2685.2, "CCSD(T)": 2684.7, "ZBL": 2572.7, "Kr–C": 2748.7, "Molière": 2618.3}, {"distance_Å": 0.125, "r²SCAN": 1902.0, "LDA": 1900.2, "PBE0": 1902.1, "ωB97M-V": 1902.5, "Hartree–Fock": 1903.9, "MP2": 1902.6, "CCSD(T)": 1902.0, "ZBL": 1819.3, "Kr–C": 1958.7, "Molière": 1869.6}, {"distance_Å": 0.15, "r²SCAN": 1403.6, "LDA": 1401.8, "PBE0": 1403.5, "ωB97M-V": 1403.8, "Hartree–Fock": 1404.9, "MP2": 1403.9, "CCSD(T)": 1403.3, "ZBL": 1349.2, "Kr–C": 1463.6, "Molière": 1399.3}, {"distance_Å": 0.2, "r²SCAN": 829.9, "LDA": 828.3, "PBE0": 829.9, "ωB97M-V": 829.9, "Hartree–Fock": 830.6, "MP2": 830.0, "CCSD(T)": 829.4, "ZBL": 813.4, "Kr–C": 897.3, "Molière": 860.0}, {"distance_Å": 0.25, "r²SCAN": 533.6, "LDA": 532.0, "PBE0": 533.4, "ωB97M-V": 533.6, "Hartree–Fock": 534.1, "MP2": 533.6, "CCSD(T)": 533.1, "ZBL": 530.6, "Kr–C": 597.2, "Molière": 574.1}, {"distance_Å": 0.3, "r²SCAN": 368.1, "LDA": 366.2, "PBE0": 367.7, "ωB97M-V": 368.0, "Hartree–Fock": 368.5, "MP2": 368.0, "CCSD(T)": 367.6, "ZBL": 364.6, "Kr–C": 419.5, "Molière": 405.8}, {"distance_Å": 0.35, "r²SCAN": 270.0, "LDA": 267.9, "PBE0": 269.6, "ωB97M-V": 269.9, "Hartree–Fock": 270.7, "MP2": 270.1, "CCSD(T)": 269.7, "ZBL": 260.0, "Kr–C": 306.0, "Molière": 299.1}, {"distance_Å": 0.4, "r²SCAN": 208.3, "LDA": 205.8, "PBE0": 208.0, "ωB97M-V": 208.1, "Hartree–Fock": 209.7, "MP2": 208.9, "CCSD(T)": 208.2, "ZBL": 190.8, "Kr–C": 229.7, "Molière": 227.7}, {"distance_Å": 0.45, "r²SCAN": 164.5, "LDA": 161.8, "PBE0": 164.3, "ωB97M-V": 164.3, "Hartree–Fock": 167.4, "MP2": 165.6, "CCSD(T)": 165.0, "ZBL": 143.3, "Kr–C": 176.2, "Molière": 177.8}, {"distance_Å": 0.5, "r²SCAN": 129.5, "LDA": 127.0, "PBE0": 129.4, "ωB97M-V": 129.3, "Hartree–Fock": 132.8, "MP2": 130.5, "CCSD(T)": 130.2, "ZBL": 109.7, "Kr–C": 137.5, "Molière": 141.7}, {"distance_Å": 0.6, "r²SCAN": 78.71, "LDA": 76.84, "PBE0": 78.48, "ωB97M-V": 78.33, "Hartree–Fock": 80.66, "MP2": 79.02, "CCSD(T)": 78.76, "ZBL": 67.37, "Kr–C": 87.27, "Molière": 94.21}, {"distance_Å": 0.7, "r²SCAN": 47.64, "LDA": 46.24, "PBE0": 47.43, "ωB97M-V": 47.23, "Hartree–Fock": 48.96, "MP2": 47.66, "CCSD(T)": 47.39, "ZBL": 43.42, "Kr–C": 57.78, "Molière": 65.43}, {"distance_Å": 0.8, "r²SCAN": 29.27, "LDA": 28.16, "PBE0": 29.1, "ωB97M-V": 28.9, "Hartree–Fock": 30.31, "MP2": 29.21, "CCSD(T)": 28.91, "ZBL": 29.04, "Kr–C": 39.54, "Molière": 46.82}, {"distance_Å": 0.9, "r²SCAN": 18.46, "LDA": 17.54, "PBE0": 18.33, "ωB97M-V": 18.12, "Hartree–Fock": 19.37, "MP2": 18.39, "CCSD(T)": 18.07, "ZBL": 19.99, "Kr–C": 27.78, "Molière": 34.22}, {"distance_Å": 1.0, "r²SCAN": 12.05, "LDA": 11.27, "PBE0": 11.95, "ωB97M-V": 11.73, "Hartree–Fock": 12.89, "MP2": 11.99, "CCSD(T)": 11.66, "ZBL": 14.09, "Kr–C": 19.95, "Molière": 25.4}, {"distance_Å": 1.1, "r²SCAN": 8.182, "LDA": 7.511, "PBE0": 8.105, "ωB97M-V": 7.884, "Hartree–Fock": 8.999, "MP2": 8.145, "CCSD(T)": 7.797, "ZBL": 10.12, "Kr–C": 14.6, "Molière": 19.08}, {"distance_Å": 1.2, "r²SCAN": 5.785, "LDA": 5.194, "PBE0": 5.72, "ωB97M-V": 5.497, "Hartree–Fock": 6.576, "MP2": 5.768, "CCSD(T)": 5.412, "ZBL": 7.378, "Kr–C": 10.85, "Molière": 14.47}, {"distance_Å": 1.3, "r²SCAN": 4.236, "LDA": 3.704, "PBE0": 4.177, "ωB97M-V": 3.952, "Hartree–Fock": 5.02, "MP2": 4.235, "CCSD(T)": 3.877, "ZBL": 5.453, "Kr–C": 8.166, "Molière": 11.05}, {"distance_Å": 1.4, "r²SCAN": 3.179, "LDA": 2.688, "PBE0": 3.12, "ωB97M-V": 2.894, "Hartree–Fock": 3.961, "MP2": 3.189, "CCSD(T)": 2.835, "ZBL": 4.078, "Kr–C": 6.217, "Molière": 8.497}, {"distance_Å": 1.5, "r²SCAN": 2.411, "LDA": 1.946, "PBE0": 2.348, "ωB97M-V": 2.12, "Hartree–Fock": 3.191, "MP2": 2.427, "CCSD(T)": 2.079, "ZBL": 3.082, "Kr–C": 4.779, "Molière": 6.567}, {"distance_Å": 1.6, "r²SCAN": 1.819, "LDA": 1.369, "PBE0": 1.747, "ωB97M-V": 1.517, "Hartree–Fock": 2.594, "MP2": 1.836, "CCSD(T)": 1.496, "ZBL": 2.351, "Kr–C": 3.703, "Molière": 5.098}, {"distance_Å": 1.8, "r²SCAN": 0.94, "LDA": 0.506, "PBE0": 0.851, "ωB97M-V": 0.616, "Hartree–Fock": 1.697, "MP2": 0.95, "CCSD(T)": 0.632, "ZBL": 1.404, "Kr–C": 2.268, "Molière": 3.108}, {"distance_Å": 2.0, "r²SCAN": 0.316, "LDA": -0.098, "PBE0": 0.216, "ωB97M-V": -0.017, "Hartree–Fock": 1.038, "MP2": 0.319, "CCSD(T)": 0.021, "ZBL": 0.864, "Kr–C": 1.418, "Molière": 1.919}, {"distance_Å": 2.2, "r²SCAN": -0.125, "LDA": -0.506, "PBE0": -0.224, "ωB97M-V": -0.44, "Hartree–Fock": 0.567, "MP2": -0.119, "CCSD(T)": -0.399, "ZBL": 0.546, "Kr–C": 0.9, "Molière": 1.197}, {"distance_Å": 2.4, "r²SCAN": -0.417, "LDA": -0.759, "PBE0": -0.506, "ωB97M-V": -0.695, "Hartree–Fock": 0.252, "MP2": -0.399, "CCSD(T)": -0.666, "ZBL": 0.354, "Kr–C": 0.578, "Molière": 0.752}], "closest_approach": {"about": "The turning point of a head-on collision with that energy in the centre-of-mass frame, by interpolating each method's energies.", "values": [{"energy_eV": 1, "distance_Å": {"r²SCAN": 1.784, "LDA": 1.676, "PBE0": 1.761, "ωB97M-V": 1.705, "Hartree–Fock": 2.014, "MP2": 1.787, "CCSD(T)": 1.705, "ZBL": 1.938, "Kr–C": 2.153, "Molière": 2.277}, "formulas'_errors_in_%_of_r²SCAN's_distance": {"ZBL": 8.7, "Kr–C": 20.7, "Molière": 27.6}, "of_the_methods_but_Hartree–Fock": {"spread_in_%_of_r²SCAN's_distance": 6.2, "against_ZBL": "all stop the atoms closer together"}}, {"energy_eV": 3, "distance_Å": {"r²SCAN": 1.421, "LDA": 1.366, "PBE0": 1.414, "ωB97M-V": 1.388, "Hartree–Fock": 1.53, "MP2": 1.422, "CCSD(T)": 1.382, "ZBL": 1.51, "Kr–C": 1.685, "Molière": 1.815}, "formulas'_errors_in_%_of_r²SCAN's_distance": {"ZBL": 6.3, "Kr–C": 18.6, "Molière": 27.7}, "of_the_methods_but_Hartree–Fock": {"spread_in_%_of_r²SCAN's_distance": 4.0, "against_ZBL": "all stop the atoms closer together"}}, {"energy_eV": 10, "distance_Å": {"r²SCAN": 1.047, "LDA": 1.029, "PBE0": 1.045, "ωB97M-V": 1.039, "Hartree–Fock": 1.069, "MP2": 1.046, "CCSD(T)": 1.037, "ZBL": 1.104, "Kr–C": 1.228, "Molière": 1.338}, "formulas'_errors_in_%_of_r²SCAN's_distance": {"ZBL": 5.4, "Kr–C": 17.3, "Molière": 27.8}, "of_the_methods_but_Hartree–Fock": {"spread_in_%_of_r²SCAN's_distance": 1.7, "against_ZBL": "all stop the atoms closer together"}}, {"energy_eV": 30, "distance_Å": {"r²SCAN": 0.795, "LDA": 0.787, "PBE0": 0.794, "ωB97M-V": 0.792, "Hartree–Fock": 0.802, "MP2": 0.794, "CCSD(T)": 0.792, "ZBL": 0.792, "Kr–C": 0.878, "Molière": 0.944}, "formulas'_errors_in_%_of_r²SCAN's_distance": {"ZBL": -0.4, "Kr–C": 10.4, "Molière": 18.7}, "of_the_methods_but_Hartree–Fock": {"spread_in_%_of_r²SCAN's_distance": 1.0, "against_ZBL": "they disagree on the sign"}}, {"energy_eV": 100, "distance_Å": {"r²SCAN": 0.552, "LDA": 0.548, "PBE0": 0.552, "ωB97M-V": 0.551, "Hartree–Fock": 0.557, "MP2": 0.553, "CCSD(T)": 0.553, "ZBL": 0.518, "Kr–C": 0.569, "Molière": 0.585}, "formulas'_errors_in_%_of_r²SCAN's_distance": {"ZBL": -6.1, "Kr–C": 3.1, "Molière": 5.9}, "of_the_methods_but_Hartree–Fock": {"spread_in_%_of_r²SCAN's_distance": 1.0, "against_ZBL": "all stop the atoms farther apart"}}, {"energy_eV": 300, "distance_Å": {"r²SCAN": 0.332, "LDA": 0.3309, "PBE0": 0.3318, "ωB97M-V": 0.3319, "Hartree–Fock": 0.3323, "MP2": 0.332, "CCSD(T)": 0.3318, "ZBL": 0.3282, "Kr–C": 0.3533, "Molière": 0.3495}, "formulas'_errors_in_%_of_r²SCAN's_distance": {"ZBL": -1.1, "Kr–C": 6.4, "Molière": 5.3}, "of_the_methods_but_Hartree–Fock": {"spread_in_%_of_r²SCAN's_distance": 0.3, "against_ZBL": "all stop the atoms farther apart"}}, {"energy_eV": 1000, "distance_Å": {"r²SCAN": 0.1811, "LDA": 0.181, "PBE0": 0.1811, "ωB97M-V": 0.1811, "Hartree–Fock": 0.1812, "MP2": 0.1811, "CCSD(T)": 0.1811, "ZBL": 0.1784, "Kr–C": 0.188, "Molière": 0.1834}, "formulas'_errors_in_%_of_r²SCAN's_distance": {"ZBL": -1.5, "Kr–C": 3.8, "Molière": 1.2}, "of_the_methods_but_Hartree–Fock": {"spread_in_%_of_r²SCAN's_distance": 0.1, "against_ZBL": "all stop the atoms farther apart"}}, {"energy_eV": 3000, "distance_Å": {"r²SCAN": 0.0927, "LDA": 0.0927, "PBE0": 0.0927, "ωB97M-V": 0.0927, "Hartree–Fock": 0.0927, "MP2": 0.0927, "CCSD(T)": 0.0927, "ZBL": 0.0902, "Kr–C": 0.0942, "Molière": 0.0911}, "formulas'_errors_in_%_of_r²SCAN's_distance": {"ZBL": -2.7, "Kr–C": 1.6, "Molière": -1.8}, "of_the_methods_but_Hartree–Fock": {"spread_in_%_of_r²SCAN's_distance": 0.1, "against_ZBL": "all stop the atoms farther apart"}}]}, "momentum_transfer_cross_section": {"about": "The classical scattering integral of 1 − cos θ over the impact area, at that energy in the centre-of-mass frame, by our own quadrature. A calculated curve counts only where it's positive, so the pair's attraction is left out. The nuclear stopping is the energy that the moving atom loses to one at rest, integrated over the impact area, and so is that area times half its loss in a head-on collision. It's for the elements' mean masses, and leaves out electronic stopping.", "values": [{"energy_eV": 100, "area_Å²": {"r²SCAN": 1.23, "LDA": 1.22, "PBE0": 1.23, "ωB97M-V": 1.23, "Hartree–Fock": 1.25, "MP2": 1.24, "CCSD(T)": 1.23, "ZBL": 1.13, "Kr–C": 1.38, "Molière": 1.53}, "formulas'_errors_in_%_of_r²SCAN's_area": {"ZBL": -8.2, "Kr–C": 11.9, "Molière": 23.8}, "nuclear_stopping": {"Li on Na": {"energy_in_the_laboratory_eV": 130, "eV_Å²": {"r²SCAN": 57.2, "ZBL": 52.6}}, "Na on Li": {"energy_in_the_laboratory_eV": 431, "eV_Å²": {"r²SCAN": 190.0, "ZBL": 174.0}}}}, {"energy_eV": 300, "area_Å²": {"r²SCAN": 0.535, "LDA": 0.529, "PBE0": 0.534, "ωB97M-V": 0.535, "Hartree–Fock": 0.54, "MP2": 0.537, "CCSD(T)": 0.536, "ZBL": 0.488, "Kr–C": 0.578, "Molière": 0.588}, "formulas'_errors_in_%_of_r²SCAN's_area": {"ZBL": -8.8, "Kr–C": 8.0, "Molière": 10.0}, "nuclear_stopping": {"Li on Na": {"energy_in_the_laboratory_eV": 391, "eV_Å²": {"r²SCAN": 74.4, "ZBL": 67.8}}, "Na on Li": {"energy_in_the_laboratory_eV": 1294, "eV_Å²": {"r²SCAN": 247.0, "ZBL": 225.0}}}}, {"energy_eV": 1000, "area_Å²": {"r²SCAN": 0.167, "LDA": 0.166, "PBE0": 0.167, "ωB97M-V": 0.167, "Hartree–Fock": 0.167, "MP2": 0.167, "CCSD(T)": 0.167, "ZBL": 0.162, "Kr–C": 0.184, "Molière": 0.178}, "formulas'_errors_in_%_of_r²SCAN's_area": {"ZBL": -2.7, "Kr–C": 10.5, "Molière": 6.7}, "nuclear_stopping": {"Li on Na": {"energy_in_the_laboratory_eV": 1302, "eV_Å²": {"r²SCAN": 77.3, "ZBL": 75.2}}, "Na on Li": {"energy_in_the_laboratory_eV": 4313, "eV_Å²": {"r²SCAN": 256.0, "ZBL": 249.0}}}}, {"energy_eV": 3000, "area_Å²": {"r²SCAN": 0.0506, "LDA": 0.0505, "PBE0": 0.0506, "ωB97M-V": 0.0506, "Hartree–Fock": 0.0506, "MP2": 0.0506, "CCSD(T)": 0.0506, "ZBL": 0.0483, "Kr–C": 0.0534, "Molière": 0.0506}, "formulas'_errors_in_%_of_r²SCAN's_area": {"ZBL": -4.5, "Kr–C": 5.6, "Molière": 0.1}, "nuclear_stopping": {"Li on Na": {"energy_in_the_laboratory_eV": 3906, "eV_Å²": {"r²SCAN": 70.4, "ZBL": 67.2}}, "Na on Li": {"energy_in_the_laboratory_eV": 12938, "eV_Å²": {"r²SCAN": 233.0, "ZBL": 223.0}}}}]}, "electronic_states": {"about": "In r²SCAN. The screening is the energy as a share of the bare nuclei's repulsion. The spin is the excess of electrons with one spin over those with the other, or 2S. Where S² is well over S(S + 1), the determinant mixes several spin states, and its spin needn't be the true ground state's. Other methods' spins are given where their lowest configuration's differs. A dipole is positive if the second atom's end is. The next configuration's energy is over the lowest's, and is given only where one that was run lies within 1 eV. It has to differ in its numbers of σ, π, δ or φ electrons, or of doubly filled orbitals.", "values": [{"distance_Å": 0.05, "screening": 0.727, "electrons": "9 σ, 5 π", "spin": 2, "S²": 2.01, "highest_filled_level_eV": -4.97, "dipole_D": 0.06, "next_configuration_eV": 0.82, "starts_tried": 11}, {"distance_Å": 0.07, "screening": 0.655, "electrons": "9 σ, 5 π", "spin": 2, "S²": 2.01, "highest_filled_level_eV": -4.87, "dipole_D": 0.28, "spin_in_other_methods": {"LDA": 0, "ωB97M-V": 0, "CCSD(T)": 0}, "next_configuration_eV": 0.34, "starts_tried": 11}, {"distance_Å": 0.1, "screening": 0.565, "electrons": "10 σ, 4 π", "spin": 0, "S²": 0.0, "highest_filled_level_eV": -4.84, "dipole_D": -1.78, "spin_in_other_methods": {"Hartree–Fock": 2}, "next_configuration_eV": 0.08, "starts_tried": 10}, {"distance_Å": 0.125, "screening": 0.5, "electrons": "10 σ, 4 π", "spin": 0, "S²": 0.0, "highest_filled_level_eV": -4.7, "dipole_D": -2.37, "spin_in_other_methods": {"Hartree–Fock": 2}, "next_configuration_eV": 0.11, "starts_tried": 8}, {"distance_Å": 0.15, "screening": 0.443, "electrons": "10 σ, 4 π", "spin": 0, "S²": 0.0, "highest_filled_level_eV": -4.5, "dipole_D": -2.86, "spin_in_other_methods": {"Hartree–Fock": 2}, "next_configuration_eV": 0.02, "starts_tried": 8}, {"distance_Å": 0.2, "screening": 0.349, "electrons": "9 σ, 5 π", "spin": 2, "S²": 2.0, "highest_filled_level_eV": -4.07, "dipole_D": -0.44, "spin_in_other_methods": {"LDA": 0, "PBE0": 0, "ωB97M-V": 0, "MP2": 0, "CCSD(T)": 0}, "next_configuration_eV": 0.21, "starts_tried": 10}, {"distance_Å": 0.25, "screening": 0.281, "electrons": "9 σ, 5 π", "spin": 2, "S²": 2.0, "highest_filled_level_eV": -4.01, "dipole_D": -0.68, "spin_in_other_methods": {"LDA": 0, "ωB97M-V": 0, "CCSD(T)": 0}, "next_configuration_eV": 0.4, "starts_tried": 10}, {"distance_Å": 0.3, "screening": 0.232, "electrons": "9 σ, 5 π", "spin": 2, "S²": 2.0, "highest_filled_level_eV": -3.99, "dipole_D": -0.74, "spin_in_other_methods": {"ωB97M-V": 0, "CCSD(T)": 0}, "next_configuration_eV": 0.5, "starts_tried": 10}, {"distance_Å": 0.35, "screening": 0.199, "electrons": "9 σ, 5 π", "spin": 2, "S²": 2.0, "highest_filled_level_eV": -3.98, "dipole_D": -0.66, "spin_in_other_methods": {"ωB97M-V": 0, "CCSD(T)": 0}, "next_configuration_eV": 0.49, "starts_tried": 12}, {"distance_Å": 0.4, "screening": 0.175, "electrons": "9 σ, 5 π", "spin": 2, "S²": 2.0, "highest_filled_level_eV": -3.84, "dipole_D": -0.39, "spin_in_other_methods": {"LDA": 0, "ωB97M-V": 0, "CCSD(T)": 0}, "next_configuration_eV": 0.19, "starts_tried": 12}, {"distance_Å": 0.45, "screening": 0.156, "electrons": "10 σ, 4 π", "spin": 0, "S²": 0.0, "highest_filled_level_eV": -3.82, "dipole_D": -1.84, "spin_in_other_methods": {"Hartree–Fock": 2}, "next_configuration_eV": 0.4, "starts_tried": 10}, {"distance_Å": 0.5, "screening": 0.136, "electrons": "10 σ, 4 π", "spin": 0, "S²": 0.0, "highest_filled_level_eV": -3.89, "dipole_D": -0.59, "next_configuration_eV": 0.94, "starts_tried": 8}, {"distance_Å": 0.6, "screening": 0.0994, "electrons": "10 σ, 4 π", "spin": 0, "S²": 0.0, "highest_filled_level_eV": -4.18, "dipole_D": 0.97, "starts_tried": 8}, {"distance_Å": 0.7, "screening": 0.0702, "electrons": "10 σ, 4 π", "spin": 0, "S²": 0.0, "highest_filled_level_eV": -4.2, "dipole_D": 1.25, "starts_tried": 8}, {"distance_Å": 0.8, "screening": 0.0493, "electrons": "10 σ, 4 π", "spin": 0, "S²": 0.0, "highest_filled_level_eV": -4.16, "dipole_D": 1.25, "starts_tried": 8}, {"distance_Å": 0.9, "screening": 0.035, "electrons": "10 σ, 4 π", "spin": 0, "S²": 0.0, "highest_filled_level_eV": -4.1, "dipole_D": 1.16, "starts_tried": 8}, {"distance_Å": 1.0, "screening": 0.0254, "electrons": "10 σ, 4 π", "spin": 0, "S²": 0.0, "highest_filled_level_eV": -4.04, "dipole_D": 1.04, "starts_tried": 8}, {"distance_Å": 1.1, "screening": 0.0189, "electrons": "10 σ, 4 π", "spin": 0, "S²": 0.0, "highest_filled_level_eV": -3.98, "dipole_D": 0.92, "next_configuration_eV": 0.9, "starts_tried": 8}, {"distance_Å": 1.2, "screening": 0.0146, "electrons": "10 σ, 4 π", "spin": 0, "S²": 0.0, "highest_filled_level_eV": -3.92, "dipole_D": 0.79, "next_configuration_eV": 0.83, "starts_tried": 8}, {"distance_Å": 1.3, "screening": 0.0116, "electrons": "10 σ, 4 π", "spin": 0, "S²": 0.0, "highest_filled_level_eV": -3.86, "dipole_D": 0.66, "next_configuration_eV": 0.79, "starts_tried": 8}, {"distance_Å": 1.4, "screening": 0.00937, "electrons": "10 σ, 4 π", "spin": 0, "S²": 0.0, "highest_filled_level_eV": -3.81, "dipole_D": 0.54, "next_configuration_eV": 0.78, "starts_tried": 8}, {"distance_Å": 1.5, "screening": 0.00761, "electrons": "10 σ, 4 π", "spin": 0, "S²": 0.0, "highest_filled_level_eV": -3.76, "dipole_D": 0.44, "next_configuration_eV": 0.79, "starts_tried": 8}, {"distance_Å": 1.6, "screening": 0.00612, "electrons": "10 σ, 4 π", "spin": 0, "S²": 0.0, "highest_filled_level_eV": -3.71, "dipole_D": 0.34, "next_configuration_eV": 0.82, "starts_tried": 8}, {"distance_Å": 1.8, "screening": 0.00356, "electrons": "10 σ, 4 π", "spin": 0, "S²": 0.0, "highest_filled_level_eV": -3.61, "dipole_D": 0.21, "next_configuration_eV": 0.92, "starts_tried": 8}, {"distance_Å": 2.0, "screening": 0.00133, "electrons": "10 σ, 4 π", "spin": 0, "S²": 0.0, "highest_filled_level_eV": -3.51, "dipole_D": 0.14, "starts_tried": 8}, {"distance_Å": 2.2, "screening": -0.000576, "electrons": "10 σ, 4 π", "spin": 0, "S²": 0.0, "highest_filled_level_eV": -3.42, "dipole_D": 0.11, "starts_tried": 8}, {"distance_Å": 2.4, "screening": -0.0021, "electrons": "10 σ, 4 π", "spin": 0, "S²": 0.0, "highest_filled_level_eV": -3.34, "dipole_D": 0.13, "starts_tried": 8}]}, "convergence_with_the_basis": [{"distance_Å": 0.1, "r²SCAN_eV": {"double_zeta": 2688.3, "triple_zeta": 2684.4, "quadruple_zeta": 2684.0}, "triple_over_quadruple_in_%": 0.0}, {"distance_Å": 0.35, "r²SCAN_eV": {"double_zeta": 271.3, "triple_zeta": 270.0, "quadruple_zeta": 269.9}, "triple_over_quadruple_in_%": 0.1}, {"distance_Å": 0.8, "r²SCAN_eV": {"double_zeta": 29.39, "triple_zeta": 29.27, "quadruple_zeta": 29.27}, "triple_over_quadruple_in_%": 0.0}, {"distance_Å": 1.4, "r²SCAN_eV": {"double_zeta": 3.201, "triple_zeta": 3.179, "quadruple_zeta": 3.178}, "triple_over_quadruple_in_%": 0.0}], "against_VASP": {"about": "How close VASP's PAW files can come. These are other runs than those above: r²SCAN without spin and with Fermi smearing of 0.3 eV, for the pair and its atoms, so that both codes treat spin and occupations alike. The values are free energies. VASP had its PBE-made files, a cubic box of 11 Å and the stated cutoff. Its error is against PySCF with all electrons, and includes those of its frozen cores, its overlapping spheres, its cutoff and its box, and that of PySCF's basis. The box's reached 3.5% in tests with Cs, at 3 eV. VASP's error is given as a percentage only where the all-electron repulsion is over 3 eV. A null is a run that didn't converge or finish, as VASP's may not where its spheres overlap far.", "values": [{"distance_Å": 0.35, "all_electrons_eV": 270.2, "VASP_eV": {"Li and Na at 400 eV": 18.31, "Li_sv and Na_pv at 500 eV": 257.1, "Li_AE_GW and Na_sv_GW at 900 eV": 470.8}, "error_in_%": {"Li and Na at 400 eV": -93.2, "Li_sv and Na_pv at 500 eV": -4.8, "Li_AE_GW and Na_sv_GW at 900 eV": 74.2}}, {"distance_Å": 0.4, "all_electrons_eV": 208.3, "VASP_eV": {"Li and Na at 400 eV": 14.77, "Li_sv and Na_pv at 500 eV": 174.1, "Li_AE_GW and Na_sv_GW at 900 eV": 348.1}, "error_in_%": {"Li and Na at 400 eV": -92.9, "Li_sv and Na_pv at 500 eV": -16.4, "Li_AE_GW and Na_sv_GW at 900 eV": 67.1}}, {"distance_Å": 0.45, "all_electrons_eV": 164.5, "VASP_eV": {"Li and Na at 400 eV": 12.35, "Li_sv and Na_pv at 500 eV": 114.8, "Li_AE_GW and Na_sv_GW at 900 eV": 257.4}, "error_in_%": {"Li and Na at 400 eV": -92.5, "Li_sv and Na_pv at 500 eV": -30.2, "Li_AE_GW and Na_sv_GW at 900 eV": 56.5}}, {"distance_Å": 0.5, "all_electrons_eV": 129.6, "VASP_eV": {"Li and Na at 400 eV": 10.65, "Li_sv and Na_pv at 500 eV": 71.56, "Li_AE_GW and Na_sv_GW at 900 eV": 190.1}, "error_in_%": {"Li and Na at 400 eV": -91.8, "Li_sv and Na_pv at 500 eV": -44.8, "Li_AE_GW and Na_sv_GW at 900 eV": 46.7}}, {"distance_Å": 0.6, "all_electrons_eV": 78.79, "VASP_eV": {"Li and Na at 400 eV": 8.527, "Li_sv and Na_pv at 500 eV": 18.25, "Li_AE_GW and Na_sv_GW at 900 eV": 103.4}, "error_in_%": {"Li and Na at 400 eV": -89.2, "Li_sv and Na_pv at 500 eV": -76.8, "Li_AE_GW and Na_sv_GW at 900 eV": 31.3}}, {"distance_Å": 0.7, "all_electrons_eV": 47.72, "VASP_eV": {"Li and Na at 400 eV": 7.271, "Li_sv and Na_pv at 500 eV": 1.181, "Li_AE_GW and Na_sv_GW at 900 eV": 56.97}, "error_in_%": {"Li and Na at 400 eV": -84.8, "Li_sv and Na_pv at 500 eV": -97.5, "Li_AE_GW and Na_sv_GW at 900 eV": 19.4}}, {"distance_Å": 0.8, "all_electrons_eV": 29.34, "VASP_eV": {"Li and Na at 400 eV": 6.37, "Li_sv and Na_pv at 500 eV": 5.165, "Li_AE_GW and Na_sv_GW at 900 eV": 32.72}, "error_in_%": {"Li and Na at 400 eV": -78.3, "Li_sv and Na_pv at 500 eV": -82.4, "Li_AE_GW and Na_sv_GW at 900 eV": 11.5}}, {"distance_Å": 0.9, "all_electrons_eV": 18.52, "VASP_eV": {"Li and Na at 400 eV": 5.603, "Li_sv and Na_pv at 500 eV": 9.495, "Li_AE_GW and Na_sv_GW at 900 eV": 20.12}, "error_in_%": {"Li and Na at 400 eV": -69.7, "Li_sv and Na_pv at 500 eV": -48.7, "Li_AE_GW and Na_sv_GW at 900 eV": 8.6}}, {"distance_Å": 1.0, "all_electrons_eV": 12.1, "VASP_eV": {"Li and Na at 400 eV": 4.907, "Li_sv and Na_pv at 500 eV": 10.39, "Li_AE_GW and Na_sv_GW at 900 eV": 13.06}, "error_in_%": {"Li and Na at 400 eV": -59.4, "Li_sv and Na_pv at 500 eV": -14.2, "Li_AE_GW and Na_sv_GW at 900 eV": 8.0}}, {"distance_Å": 1.1, "all_electrons_eV": 8.22, "VASP_eV": {"Li and Na at 400 eV": 4.264, "Li_sv and Na_pv at 500 eV": 8.677, "Li_AE_GW and Na_sv_GW at 900 eV": 8.805}, "error_in_%": {"Li and Na at 400 eV": -48.1, "Li_sv and Na_pv at 500 eV": 5.6, "Li_AE_GW and Na_sv_GW at 900 eV": 7.1}}, {"distance_Å": 1.2, "all_electrons_eV": 5.814, "VASP_eV": {"Li and Na at 400 eV": 3.67, "Li_sv and Na_pv at 500 eV": 6.326, "Li_AE_GW and Na_sv_GW at 900 eV": 6.156}, "error_in_%": {"Li and Na at 400 eV": -36.9, "Li_sv and Na_pv at 500 eV": 8.8, "Li_AE_GW and Na_sv_GW at 900 eV": 5.9}}, {"distance_Å": 1.3, "all_electrons_eV": 4.26, "VASP_eV": {"Li and Na at 400 eV": 3.12, "Li_sv and Na_pv at 500 eV": 4.521, "Li_AE_GW and Na_sv_GW at 900 eV": 4.436}, "error_in_%": {"Li and Na at 400 eV": -26.8, "Li_sv and Na_pv at 500 eV": 6.1, "Li_AE_GW and Na_sv_GW at 900 eV": 4.1}}, {"distance_Å": 1.4, "all_electrons_eV": 3.2, "VASP_eV": {"Li and Na at 400 eV": 2.61, "Li_sv and Na_pv at 500 eV": 3.304, "Li_AE_GW and Na_sv_GW at 900 eV": 3.262}, "error_in_%": {"Li and Na at 400 eV": -18.4, "Li_sv and Na_pv at 500 eV": 3.3, "Li_AE_GW and Na_sv_GW at 900 eV": 1.9}}, {"distance_Å": 1.5, "all_electrons_eV": 2.432, "VASP_eV": {"Li and Na at 400 eV": 2.138, "Li_sv and Na_pv at 500 eV": 2.477, "Li_AE_GW and Na_sv_GW at 900 eV": 2.432}}]}, "run_times": ["a free atom's levels in PySCF, in r²SCAN and then Hartree–Fock, to choose its frozen core, 2 runs (1 atoms): 3 s each on 16 vCPUs (AMD EPYC).", "all-electron runs of a free atom in PySCF: a search of its configurations in r²SCAN, and then LDA, PBE0, ωB97M-V, Hartree–Fock, MP2 and CCSD(T), 2 runs (1 atoms): 7 to 11 s each on 16 vCPUs (AMD EPYC).", "all-electron runs of the pair at each distance in PySCF: a search of its configurations in r²SCAN, and then LDA, PBE0, ωB97M-V, Hartree–Fock, MP2 and CCSD(T) (2 atoms): 273 s on 16 vCPUs (Intel Xeon).", "a search of the pair's configurations, in all-electron Hartree–Fock in PySCF (2 atoms): 22 s on 16 vCPUs (AMD EPYC).", "all-electron r²SCAN single points without spin in PySCF, of the pair and its atoms (2 atoms): 22 s on 16 vCPUs (AMD EPYC)."]}